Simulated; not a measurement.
{"formula": "YNiGa2Al2", "space_group": "Cmcm", "property": "Bader charges", "method": {"name": "r²SCAN, with Bader's analysis of the density", "program": "our DFT code", "known_error": "In our tests on over 100 crystals, our DFT code's and VASP's mean charges of an element differed by 0.01 e in the median, and by about 0.3 e at most, in perchlorates, where our DFT code's match a calculation with all the electrons."}, "notes": ["Sites are numbered by element in the order of the structure's list, and are given only where an element's atoms differ by 0.05 e or more.", "A Bader charge is not an oxidation state: in a salt it's usually smaller, and in an alloy it also counts how the atoms share the space.", "Our own script averages the atoms' charges, and gives any maximum of the density on a bond between two like atoms of a non-metal or metalloid to those atoms.", "Electrons between the atoms, as in an electride, count as an atom's unless the density has a maximum there."], "structure": {"cell": {"a": 4.02, "b": 15.195, "c": 6.664}, "sites": [["Y", "4c", 0, 0.385, 0.25], ["Ni", "4c", 0, 0.7271, 0.25], ["Ga", "4a", 0, 0, 0], ["Ga", "4c", 0, 0.5755, 0.25], ["Al", "8f", 0, 0.1901, 0.0541]], "relaxed_in": "r²SCAN", "starting_structure": "a calculated one from the Open Quantum Materials Database"}, "values": {"mean_charges_e": {"Y": 1.58, "Ni": -3.1, "Ga": -0.5, "Al": 1.27}, "charges_of_unlike_sites_e": {"Ga1": -0.69, "Ga2": -0.31}, "mean_basin_volumes_Å3": {"Y": 15.7, "Ni": 25.1, "Ga": 20.4, "Al": 10.1}}, "ground_state": {"method": "r²SCAN", "program": "our DFT code", "energy_above_hull_meV_per_atom": 50, "magnetic_order": "none"}, "run_times": {"this_property": ["Our DFT code, r²SCAN single point with Bader charges (12 atoms, 480 k-points): 19 s on 16 vCPUs (AMD EPYC)."]}}